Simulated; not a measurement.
{"formula": "ScMnB4", "space_group": "Pbam", "property": "magnetic ground state among collinear orders", "method": {"name": "r²SCAN", "program": "dft", "known_error": "On metals of V to Ni other than oxides and halides in our tests, it told rightly whether a magnet has a net moment or is an antiferromagnet in 82 of 96, made strong magnets' net moments 14% too large on average, and gave moments to 13 of 22 that have no magnetic order. Its competing phases and elements may have used any of our builds. Put on one zero, their energies agreed within 0.13 meV per atom in nine of ten, but about one magnetic run in fifty ended in another state."}, "notes": ["The moments are spins alone, and a site's is that within a sphere whose radius is about 0.4 of its atom's shortest bond.", "Plain r²SCAN's moments in the antiferromagnetic metals that we tested were about right where the measured ones are large, but 1 to 2 μB too high where those are about 2 μB or less. Plain r²SCAN also gives moments, small or large, to many metals that have no magnetic order."], "caution": "Some of these results are doubtful; see the notes after them.", "structure": {"cell": {"a": 5.809, "b": 11.235, "c": 3.231}, "sites": [["Sc", "4g", 0.129, 0.1491, 0], ["Mn", "4g", 0.1328, 0.4123, 0], ["B", "4h", 0.0229, 0.694, 0.5], ["B", "4h", 0.1154, 0.5482, 0.5], ["B", "4h", 0.1336, 0.9684, 0.5], ["B", "4h", 0.2103, 0.8137, 0.5]], "relaxed_in": "r²SCAN", "starting_structure": "a calculated one from the Open Quantum Materials Database"}, "values": {"magnetic_order": "antiferromagnetic", "kind_of_order_is_decided_in_this_method": true, "net_moment_μB_per_formula_unit": 0.0, "site_moments_μB": {"Sc": [0.04, -0.04], "Mn": [1.77, -1.77]}, "list_of_orders": [{"order": "the ground state's order (spins opposed in none of the Mn–Mn pairs at 2.49 Å, none at 3.23 Å, all at 4.67 Å and none at 4.69 Å)", "energy_meV_per_magnetic_atom": -10.5}, {"order": "parallel spins", "energy_meV_per_magnetic_atom": 0}, {"order": "spins opposed in none of the Mn–Mn pairs at 2.49 Å, none at 3.23 Å, half at 4.67 Å and all at 4.69 Å", "energy_meV_per_magnetic_atom": 0.4}, {"order": "spins opposed in half of the Mn–Mn pairs at 2.49 Å, none at 3.23 Å, half at 4.67 Å and half at 4.69 Å", "energy_meV_per_magnetic_atom": 43}, {"order": "spins opposed in all of the Mn–Mn pairs at 2.49 Å, none at 3.23 Å, all at 4.67 Å and all at 4.69 Å", "energy_meV_per_magnetic_atom": 87}]}, "ground_state": {"method": "r²SCAN", "program": "dft", "energy_above_hull_meV_per_atom": 0}, "notes_on_the_results": {"notes": ["By their coarse meshes of k-points, the list's energies can be several meV off.", "Spins are parallel out to 4.09 Å, and opposed in all of the Mn–Mn pairs at 4.66 Å and in none at 4.70 Å. The spins form (010) layers 2.0 to 3.6 Å apart, two up and two down.", "This is the lowest state found from 19 collinear starts. The list's distances and energies, per Mn, are from rougher runs with fewer k-points, on the structure relaxed from parallel spins. With the two compared states relaxed and with the full k-points, this state lies 12.4 meV per Mn below parallel spins. The list leaves out further states, from +47 up."]}}